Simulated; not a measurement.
{"formula": "Cu2In2TeS3", "space_group": "C2", "property": "Seebeck coefficient against doping and temperature", "of": {"carriers": "holes"}, "method": {"name": "Boltzmann equation at a constant relaxation time, on HSE06's bands with spin–orbit coupling, as our own script fitted them to its levels and r²SCAN's", "program": "The DFT code and BoltzTraP2 26.3.1", "known_error": "In our tests on 16 doped crystals with gaps under 1 eV in r²SCAN, it missed 66 measured coefficients by 20 μV/K in the median, and nine in ten by under 70."}, "notes": ["BoltzTraP2 interpolated the bands from 427 k-points that symmetry leaves distinct, and misses further points near the edges by about 2 meV.", "Each mass is that of one parabolic band with as many holes and the same conductivity or Seebeck coefficient.", "The values without an axis are for grains of all orientations side by side. In so low a symmetry the axes are the conductivity's principal ones, which are found anew at each doping and temperature.", "While one sign of carrier conducts, the coefficient depends on how the relaxation time changes with energy, and not on its length. The second set of values has scattering in proportion to the density of states, which in doped crystals missed measurements by more, nearly always falling short, and sometimes had the wrong sign.", "Doping only moves the Fermi level in the static crystal's bands, which is crude at 10²¹ per cm³. Phonon drag and polarons are left out, and whether the crystal can be so doped or so heated isn't calculated.", "The remaining notes are on the crystal's structure and ground state.", "r²SCAN puts Cu's and Ag's filled d levels too high, so such a compound's gap is typically 0.6 to 1.1 eV too narrow, and can close."], "caution": "Some of these results are doubtful; see the notes after them.", "structure": {"cell": {"a": 12.778, "b": 5.715, "c": 5.678, "beta": 116.22}, "sites": [["Cu", "4c", 0.1382, 0, 0.415], ["In", "4c", 0.1297, 0.4597, 0.8648], ["Te", "2a", 0, 0.7695, 0], ["S", "2b", 0, 0.1974, 0.5], ["S", "4c", 0.2498, 0.7282, 0.7255]], "relaxed_in": "r²SCAN", "starting_structure": "a calculated one from the Open Quantum Materials Database"}, "values": {"net_doping_per_cm3": [1e+18, 1e+19, 1e+20, 1e+21], "seebeck_coefficient_microvolt_per_K": {"300 K": [494, 306, 157, 64], "600 K": [642, 445, 261, 116], "900 K": [686, 518, 325, 154]}, "seebeck_coefficient_with_scattering_by_density_of_states_microvolt_per_K": {"300 K": [374, 188, 70, 24], "600 K": [517, 322, 151, 49], "900 K": [67, 395, 217, 77]}, "seebeck_coefficient_by_axis_microvolt_per_K": {"best conducting": {"300 K": [483, 294, 145, 61], "600 K": [629, 432, 250, 112], "900 K": [681, 507, 315, 148]}, "second": {"300 K": [506, 316, 162, 64], "600 K": [648, 451, 265, 117], "900 K": [688, 521, 327, 154]}, "third": {"300 K": [501, 316, 171, 68], "600 K": [657, 460, 274, 123], "900 K": [691, 530, 337, 162]}}, "conductivity_over_relaxation_time_1e18_per_ohm_m_s": {"300 K": [0.041, 0.4, 3.6, 30], "600 K": [0.034, 0.34, 3.3, 29], "900 K": [0.031, 0.3, 3.0, 26]}, "conductivity_over_relaxation_time_by_axis_1e18_per_ohm_m_s": {"best conducting": {"300 K": [0.059, 0.57, 4.8, 35], "600 K": [0.044, 0.44, 4.1, 33], "900 K": [0.037, 0.36, 3.5, 30]}, "second": {"300 K": [0.039, 0.38, 3.6, 32], "600 K": [0.035, 0.34, 3.4, 30], "900 K": [0.032, 0.31, 3.1, 28]}, "third": {"300 K": [0.026, 0.26, 2.4, 24], "600 K": [0.024, 0.24, 2.4, 23], "900 K": [0.024, 0.23, 2.3, 21]}}, "undoped_seebeck_coefficient_microvolt_per_K": {"600 K": -571, "900 K": -373}, "undoped_seebeck_coefficient_with_scattering_by_density_of_states_microvolt_per_K": {"600 K": -845, "900 K": -555}, "undoped_seebeck_coefficient_by_axis_microvolt_per_K": {"best conducting": {"600 K": -583, "900 K": -377}, "second": {"600 K": -494, "900 K": -333}, "third": {"600 K": -645, "900 K": -415}}, "undoped_conductivity_over_relaxation_time_1e18_per_ohm_m_s": {"600 K": 0.00021, "900 K": 0.011}, "undoped_conductivity_over_relaxation_time_by_axis_1e18_per_ohm_m_s": {"best conducting": {"600 K": 0.00022, "900 K": 0.012}, "second": {"600 K": 0.00022, "900 K": 0.012}, "third": {"600 K": 0.00019, "900 K": 0.01}}, "undoped_carriers_of_each_sign_per_cm3": {"600 K": 1000000000000000.0, "900 K": 6e+16}, "fermi_level_below_the_valence_band_top_eV": {"300 K": [-0.07, -0.01, 0.07, 0.23], "600 K": [-0.23, -0.11, 0.02, 0.21], "900 K": [-0.41, -0.24, -0.05, 0.18]}, "conductivity_mass_in_electron_masses": {"300 K": [0.68, 0.7, 0.78, 0.93], "600 K": [0.82, 0.83, 0.85, 0.98], "900 K": [0.93, 0.93, 0.95, 1.1]}, "seebeck_mass_in_electron_masses": {"300 K": [1.0, 1.1, 1.4, 2.2], "600 K": [1.6, 1.6, 1.7, 2.2], "900 K": [1.9, 1.9, 1.9, 2.1]}, "highest_power_factor_over_relaxation_time_1e10_W_per_m_K2_s": {"300 K": 12, "600 K": 39, "900 K": 62}, "doping_at_that_power_factor_per_cm3": {"300 K": 1e+21, "600 K": 1e+21, "900 K": 1e+21}, "seebeck_coefficient_at_that_power_factor_microvolt_per_K": {"300 K": 65, "600 K": 116, "900 K": 154}, "with_a_coefficient_of_at_least_100_microvolt_per_K": {"highest_power_factor_over_relaxation_time_1e10_W_per_m_K2_s": {"300 K": 11}, "doping_at_that_power_factor_per_cm3": {"300 K": 3e+20}, "seebeck_coefficient_at_that_power_factor_microvolt_per_K": {"300 K": 100}}, "gap_of_these_bands_eV": 1.01}, "ground_state": {"method": "r²SCAN", "program": "dft", "energy_above_hull_meV_per_atom": 29, "magnetic_order": "none"}, "notes_on_the_results": {"notes": ["The bands are r²SCAN's, corrected by a fit to HSE06's own levels at 75 k-points. Near the edges the fit misses a point that is left out of it by about 12 meV, on average.", "The bands have a gap of 1.01 eV, against a gap of 0.32 eV in r²SCAN with spin–orbit coupling.", "Within 0.3 eV of their top, the valence bands have maxima at Γ (one valley) and at Γ (one valley, 0.18 eV lower). Near the valence band's top the fit misses one of HSE06's own levels by 35 meV, so a valley there may be only the fit's, and the holes' masses and coefficients may be well off.", "The undoped crystal's own electrons and holes change the coefficient by 10 μV/K or more up to 10¹⁸ per cm³ at 900 K, and the second set's often at heavier doping and lower temperature too. Those values hang on the gap, and on giving electrons and holes the same relaxation time.", "The undoped values hang on the gap, and the coefficient above all on the assumption that electrons and holes have the same relaxation time. At 600 and 900 K they hold only for a perfect crystal, since a real one's defects can outnumber so few carriers. At 600 K the coefficient can be tens of μV/K off, since the sums count no state over 18 kT from the Fermi level. At 300 K the gap is too wide for the sums to give them.", "The highest power factor is sought among the dopings of 10¹⁷ to 10²¹ per cm³ that give the coefficient the carriers' own sign, and leave the Fermi level within 0.5 eV of the gap. At 600 and 900 K it is still rising at one of those limits. At 300 K its coefficient is under 100 μV/K in size, so the carriers' own conduction of heat would leave a poor thermoelectric."]}, "run_times": {"this_property": ["r²SCAN+SOC single point with band energies, 8 runs (8 atoms, 96 k-points): from 14 s (bands at 7 k-points) to 41 s (bands at 92 k-points) on 16 vCPUs (AMD EPYC), summing to 4.0 min.", "Gaussian-process model of a hybrid's correction to the bands, 4 runs: 2 to 4 s each on 4 vCPUs (Intel Xeon), summing to 12 s.", "HSE06+SOC single point with band energies, 3 runs (8 atoms, 16 k-points, light settings): from 2.8 min (bands at 20 k-points) to 3.6 min (bands at 28 k-points) on 16 vCPUs (AMD EPYC), summing to 9.5 min.", "BoltzTraP2, band interpolation and Boltzmann transport (8 atoms, 10 bands, 427 irreducible k-points): 21 s on 4 vCPUs (Intel Xeon).", "BoltzTraP2, band interpolation and search for valleys (8 atoms, 10 bands, 427 irreducible k-points): 19 s on 4 vCPUs (Intel Xeon).", "Together these used 3.7 vCPU-hours."]}}